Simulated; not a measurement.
{"formula": "In4Sn3O12", "space_group": "P1", "property": "shifts of the vibrations at Γ with pressure", "method": {"name": "harmonic modes at Γ, from force constants by perturbation theory in r²SCAN, in cells with 2% less and more volume, with the shape and atoms relaxed", "program": "The DFT code, with our own scripts for the modes and their slopes", "known_error": "In our tests on 14 insulators without moments, half of 62 measured slopes, all under 10 cm⁻¹ per GPa, were met within 0.4, and nine in ten within 1.1."}, "notes": ["A Grüneisen parameter is −d ln ν/d ln V, and a slope is that times the frequency over the bulk modulus, both at zero pressure and 0 K.", "In our tests, two codes' Grüneisen parameters differed by up to 0.15 for lines above 170 cm⁻¹, and mostly by up to 0.4 for those from 90 to 150, and none under 90 was compared. For a line near 90 cm⁻¹ that pressure softens fast, they were −5.9 and −4.4.", "Polar modes are taken at their transverse frequencies.", "The cell's angles change too, so the axes' changes needn't add up to the volume's.", "The values leave out spin–orbit coupling.", "The remaining notes are on the crystal's structure and ground state.", "The gap of an oxide of Zn, Cd, In or tetravalent Sn in r²SCAN is often half the real one."], "values": {"highest_mode_slope_cm-1_per_GPa": 5.1, "highest_mode_gruneisen_parameter": 1.3, "least_gruneisen_parameter_of_modes_from_50_cm-1": 0.37, "modes": [{"frequency_cm-1": 95, "symmetry": "A", "allowed_in": "Raman and infrared", "gruneisen_parameter": 2.0, "slope_cm-1_per_GPa": 1.1, "kinetic_energy_and_motion": "Sn 48%, In 34%, O 17%"}, {"frequency_cm-1": 102, "symmetry": "A", "allowed_in": "Raman and infrared", "gruneisen_parameter": 1.8, "slope_cm-1_per_GPa": 1.0, "kinetic_energy_and_motion": "In 64%, Sn 25%"}, {"frequency_cm-1": 105, "symmetry": "A", "allowed_in": "Raman and infrared", "gruneisen_parameter": 1.9, "slope_cm-1_per_GPa": 1.1, "kinetic_energy_and_motion": "In 68%, Sn 23%"}, {"frequency_cm-1": 110, "symmetry": "A", "allowed_in": "Raman and infrared", "gruneisen_parameter": 1.6, "slope_cm-1_per_GPa": 0.9, "kinetic_energy_and_motion": "In 58%, O 26%, Sn 16%"}, {"frequency_cm-1": 117, "symmetry": "A", "allowed_in": "Raman and infrared", "gruneisen_parameter": 2.6, "slope_cm-1_per_GPa": 1.7, "kinetic_energy_and_motion": "In 45%, Sn 30%, O 25%"}, {"frequency_cm-1": 127, "symmetry": "A", "allowed_in": "Raman and infrared", "gruneisen_parameter": 1.9, "slope_cm-1_per_GPa": 1.4, "kinetic_energy_and_motion": "In 70%, Sn 15%"}, {"frequency_cm-1": 138, "symmetry": "A", "allowed_in": "Raman and infrared", "gruneisen_parameter": 1.5, "slope_cm-1_per_GPa": 1.2, "kinetic_energy_and_motion": "In 74%, Sn 20%"}, {"frequency_cm-1": 157, "symmetry": "A", "allowed_in": "Raman and infrared", "gruneisen_parameter": 0.7, "slope_cm-1_per_GPa": 0.6, "kinetic_energy_and_motion": "O 39%, In 37%, Sn 23%"}, {"frequency_cm-1": 164, "symmetry": "A", "allowed_in": "Raman and infrared", "gruneisen_parameter": 0.6, "slope_cm-1_per_GPa": 0.5, "kinetic_energy_and_motion": "O 51%, In 28%, Sn 21%"}, {"frequency_cm-1": 172, "symmetry": "A", "allowed_in": "Raman and infrared", "gruneisen_parameter": 1.58, "slope_cm-1_per_GPa": 1.5, "kinetic_energy_and_motion": "In 58%, Sn 27%, O 15%"}, {"frequency_cm-1": 175, "symmetry": "A", "allowed_in": "Raman and infrared", "gruneisen_parameter": 1.28, "slope_cm-1_per_GPa": 1.2, "kinetic_energy_and_motion": "In 65%, Sn 21%"}, {"frequency_cm-1": 180, "symmetry": "A", "allowed_in": "Raman and infrared", "gruneisen_parameter": 1.35, "slope_cm-1_per_GPa": 1.3, "kinetic_energy_and_motion": "In 54%, Sn 34%"}, {"frequency_cm-1": 182, "symmetry": "A", "allowed_in": "Raman and infrared", "gruneisen_parameter": 0.37, "slope_cm-1_per_GPa": 0.4, "kinetic_energy_and_motion": "Sn 66%, O 18%, In 16%"}, {"frequency_cm-1": 188, "symmetry": "A", "allowed_in": "Raman and infrared", "gruneisen_parameter": 1.35, "slope_cm-1_per_GPa": 1.4, "kinetic_energy_and_motion": "In 59%, Sn 28%"}, {"frequency_cm-1": 192, "symmetry": "A", "allowed_in": "Raman and infrared", "gruneisen_parameter": 1.4, "slope_cm-1_per_GPa": 1.5, "kinetic_energy_and_motion": "In 45%, Sn 41%"}, {"frequency_cm-1": 213, "symmetry": "A", "allowed_in": "Raman and infrared", "gruneisen_parameter": 1.58, "slope_cm-1_per_GPa": 1.9, "kinetic_energy_and_motion": "Sn 36%, In 34%, O 31%"}, {"frequency_cm-1": 224, "symmetry": "A", "allowed_in": "Raman and infrared", "gruneisen_parameter": 1.32, "slope_cm-1_per_GPa": 1.6, "kinetic_energy_and_motion": "Sn 35%, In 35%, O 30%"}, {"frequency_cm-1": 231, "symmetry": "A", "allowed_in": "Raman and infrared", "gruneisen_parameter": 1.16, "slope_cm-1_per_GPa": 1.5, "kinetic_energy_and_motion": "In 54%, Sn 26%, O 20%"}, {"frequency_cm-1": 252, "symmetry": "A", "allowed_in": "Raman and infrared", "gruneisen_parameter": 1.54, "slope_cm-1_per_GPa": 2.1, "kinetic_energy_and_motion": "O 49%, In 25%, Sn 25%"}, {"frequency_cm-1": 262, "symmetry": "A", "allowed_in": "Raman and infrared", "gruneisen_parameter": 1.68, "slope_cm-1_per_GPa": 2.4, "kinetic_energy_and_motion": "O 49%, Sn 29%, In 22%"}, {"frequency_cm-1": 269, "symmetry": "A", "allowed_in": "Raman and infrared", "gruneisen_parameter": 1.46, "slope_cm-1_per_GPa": 2.2, "kinetic_energy_and_motion": "O 48%, Sn 38%"}, {"frequency_cm-1": 271, "symmetry": "A", "allowed_in": "Raman and infrared", "gruneisen_parameter": 1.51, "slope_cm-1_per_GPa": 2.3, "kinetic_energy_and_motion": "O 44%, Sn 39%, In 16%"}, {"frequency_cm-1": 284, "symmetry": "A", "allowed_in": "Raman and infrared", "gruneisen_parameter": 1.71, "slope_cm-1_per_GPa": 2.7, "kinetic_energy_and_motion": "O 64%, Sn 20%, In 16%"}, {"frequency_cm-1": 294, "symmetry": "A", "allowed_in": "Raman and infrared", "gruneisen_parameter": 1.61, "slope_cm-1_per_GPa": 2.6, "kinetic_energy_and_motion": "O 79%"}, {"frequency_cm-1": 315, "symmetry": "A", "allowed_in": "Raman and infrared", "gruneisen_parameter": 1.35, "slope_cm-1_per_GPa": 2.4, "kinetic_energy_and_motion": "O 89%; stretches In–O"}, {"frequency_cm-1": 318, "symmetry": "A", "allowed_in": "Raman and infrared", "gruneisen_parameter": 1.18, "slope_cm-1_per_GPa": 2.1, "kinetic_energy_and_motion": "O 85%; stretches In–O"}, {"frequency_cm-1": 329, "symmetry": "A", "allowed_in": "Raman and infrared", "gruneisen_parameter": 1.42, "slope_cm-1_per_GPa": 2.6, "kinetic_energy_and_motion": "O 91%"}, {"frequency_cm-1": 337, "symmetry": "A", "allowed_in": "Raman and infrared", "gruneisen_parameter": 1.3, "slope_cm-1_per_GPa": 2.4, "kinetic_energy_and_motion": "O 92%; stretches In–O"}, {"frequency_cm-1": 352, "symmetry": "A", "allowed_in": "Raman and infrared", "gruneisen_parameter": 1.38, "slope_cm-1_per_GPa": 2.7, "kinetic_energy_and_motion": "O 89%; stretches In–O"}, {"frequency_cm-1": 372, "symmetry": "A", "allowed_in": "Raman and infrared", "gruneisen_parameter": 1.34, "slope_cm-1_per_GPa": 2.8, "kinetic_energy_and_motion": "O 88%"}, {"frequency_cm-1": 394, "symmetry": "A", "allowed_in": "Raman and infrared", "gruneisen_parameter": 1.43, "slope_cm-1_per_GPa": 3.1, "kinetic_energy_and_motion": "O 95%; stretches In–O"}, {"frequency_cm-1": 404, "symmetry": "A", "allowed_in": "Raman and infrared", "gruneisen_parameter": 1.45, "slope_cm-1_per_GPa": 3.2, "kinetic_energy_and_motion": "O 95%; stretches In–O"}, {"frequency_cm-1": 410, "symmetry": "A", "allowed_in": "Raman and infrared", "gruneisen_parameter": 1.62, "slope_cm-1_per_GPa": 3.7, "kinetic_energy_and_motion": "O 93%; stretches In–O"}, {"frequency_cm-1": 414, "symmetry": "A", "allowed_in": "Raman and infrared", "gruneisen_parameter": 1.52, "slope_cm-1_per_GPa": 3.5, "kinetic_energy_and_motion": "O 90%; stretches In–O"}, {"frequency_cm-1": 421, "symmetry": "A", "allowed_in": "Raman and infrared", "gruneisen_parameter": 1.64, "slope_cm-1_per_GPa": 3.8, "kinetic_energy_and_motion": "O 92%; stretches In–O"}, {"frequency_cm-1": 459, "symmetry": "A", "allowed_in": "Raman and infrared", "gruneisen_parameter": 1.28, "slope_cm-1_per_GPa": 3.3, "kinetic_energy_and_motion": "O 97%; stretches In–O"}, {"frequency_cm-1": 468, "symmetry": "A", "allowed_in": "Raman and infrared", "gruneisen_parameter": 1.26, "slope_cm-1_per_GPa": 3.3, "kinetic_energy_and_motion": "O 95%; stretches In–O"}, {"frequency_cm-1": 476, "symmetry": "A", "allowed_in": "Raman and infrared", "gruneisen_parameter": 1.07, "slope_cm-1_per_GPa": 2.8, "kinetic_energy_and_motion": "O 94%; stretches In–O"}, {"frequency_cm-1": 486, "symmetry": "A", "allowed_in": "Raman and infrared", "gruneisen_parameter": 1.35, "slope_cm-1_per_GPa": 3.6, "kinetic_energy_and_motion": "O 95%; stretches In–O"}, {"frequency_cm-1": 491, "symmetry": "A", "allowed_in": "Raman and infrared", "gruneisen_parameter": 1.32, "slope_cm-1_per_GPa": 3.6, "kinetic_energy_and_motion": "O 96%; stretches In–O and Sn–O"}, {"frequency_cm-1": 506, "symmetry": "A", "allowed_in": "Raman and infrared", "gruneisen_parameter": 1.33, "slope_cm-1_per_GPa": 3.7, "kinetic_energy_and_motion": "O 94%; stretches Sn–O"}, {"frequency_cm-1": 522, "symmetry": "A", "allowed_in": "Raman and infrared", "gruneisen_parameter": 1.29, "slope_cm-1_per_GPa": 3.7, "kinetic_energy_and_motion": "O 98%; stretches Sn–O and In–O"}, {"frequency_cm-1": 551, "symmetry": "A", "allowed_in": "Raman and infrared", "gruneisen_parameter": 1.82, "slope_cm-1_per_GPa": 5.6, "kinetic_energy_and_motion": "O 99%; stretches In–O"}, {"frequency_cm-1": 553, "symmetry": "A", "allowed_in": "Raman and infrared", "gruneisen_parameter": 1.71, "slope_cm-1_per_GPa": 5.2, "kinetic_energy_and_motion": "O 98%; stretches In–O and Sn–O"}, {"frequency_cm-1": 560, "symmetry": "A", "allowed_in": "Raman and infrared", "gruneisen_parameter": 1.54, "slope_cm-1_per_GPa": 4.8, "kinetic_energy_and_motion": "O 99%; stretches In–O and Sn–O"}, {"frequency_cm-1": 577, "symmetry": "A", "allowed_in": "Raman and infrared", "gruneisen_parameter": 1.59, "slope_cm-1_per_GPa": 5.1, "kinetic_energy_and_motion": "O 98%; stretches Sn–O and In–O"}, {"frequency_cm-1": 599, "symmetry": "A", "allowed_in": "Raman and infrared", "gruneisen_parameter": 1.24, "slope_cm-1_per_GPa": 4.1, "kinetic_energy_and_motion": "O 98%; stretches Sn–O and In–O"}, {"frequency_cm-1": 604, "symmetry": "A", "allowed_in": "Raman and infrared", "gruneisen_parameter": 1.43, "slope_cm-1_per_GPa": 4.8, "kinetic_energy_and_motion": "O 97%; stretches Sn–O and In–O"}, {"frequency_cm-1": 617, "symmetry": "A", "allowed_in": "Raman and infrared", "gruneisen_parameter": 1.3, "slope_cm-1_per_GPa": 4.5, "kinetic_energy_and_motion": "O 97%; stretches Sn–O and In–O"}, {"frequency_cm-1": 636, "symmetry": "A", "allowed_in": "Raman and infrared", "gruneisen_parameter": 1.47, "slope_cm-1_per_GPa": 5.2, "kinetic_energy_and_motion": "O 96%; stretches Sn–O and In–O"}, {"frequency_cm-1": 646, "symmetry": "A", "allowed_in": "Raman and infrared", "gruneisen_parameter": 1.23, "slope_cm-1_per_GPa": 4.4, "kinetic_energy_and_motion": "O 97%; stretches Sn–O and In–O"}, {"frequency_cm-1": 664, "symmetry": "A", "allowed_in": "Raman and infrared", "gruneisen_parameter": 1.4, "slope_cm-1_per_GPa": 5.1, "kinetic_energy_and_motion": "O 98%; stretches In–O and Sn–O"}, {"frequency_cm-1": 680, "symmetry": "A", "allowed_in": "Raman and infrared", "gruneisen_parameter": 1.32, "slope_cm-1_per_GPa": 5.0, "kinetic_energy_and_motion": "O 98%; stretches Sn–O"}, {"frequency_cm-1": 711, "symmetry": "A", "allowed_in": "Raman and infrared", "gruneisen_parameter": 1.3, "slope_cm-1_per_GPa": 5.1, "kinetic_energy_and_motion": "O 99%; stretches Sn–O"}], "bulk_modulus_GPa": 180, "percent_change_of_axes_for_1_percent_of_volume": {"a": 0.24, "b": 0.36, "c": 0.41}}, "structure": {"cell": {"a": 6.184, "b": 6.242, "c": 6.273, "alpha": 99.47, "beta": 99.46, "gamma": 99.46}, "sites": [["In", "1a", 0, 0, 0], ["In", "1a", 0.0924, 0.5525, 0.2547], ["In", "1a", 0.5343, 0.2897, 0.18], ["In", "1a", 0.7058, 0.8153, 0.4666], ["Sn", "1a", 0.2558, 0.0831, 0.5444], ["Sn", "1a", 0.3968, 0.6902, 0.8627], ["Sn", "1a", 0.7922, 0.3746, 0.7243], ["O", "1a", 0.0781, 0.5859, 0.9063], ["O", "1a", 0.2159, 0.2647, 0.294], ["O", "1a", 0.3022, 0.7595, 0.5544], ["O", "1a", 0.3403, 0.0032, 0.9568], ["O", "1a", 0.4521, 0.373, 0.7511], ["O", "1a", 0.478, 0.6252, 0.1739], ["O", "1a", 0.574, 0.105, 0.4609], ["O", "1a", 0.7147, 0.7684, 0.8058], ["O", "1a", 0.8106, 0.2736, 0.0248], ["O", "1a", 0.8144, 0.4975, 0.4479], ["O", "1a", 0.9856, 0.1179, 0.6822], ["O", "1a", 0.9841, 0.8667, 0.2874]], "relaxed_in": "r²SCAN", "starting_structure": "a calculated one from the Materials Project"}, "ground_state": {"method": "r²SCAN", "program": "dft", "energy_above_hull_meV_per_atom": 40, "magnetic_order": "none"}, "notes_on_the_results": {"notes": ["A separate calculation of its harmonic spectrum, by frozen waves, found no imaginary mode at its own wavevectors."]}, "run_times": {"this_property": ["r²SCAN relaxation in a fixed cell, 9 runs (19 atoms, 200 k-points): from 26 s (1 step) to 76 s (5 steps) on 16 vCPUs (AMD EPYC), summing to 7.5 min.", "r²SCAN DFPT Γ-point phonons with their ground state, 3 runs (19 atoms, 75 k-points): 59 s to 5.0 min each on 16 vCPUs, summing to 9.2 min.", "Together these used 4.5 vCPU-hours."]}}